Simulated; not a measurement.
{"title": "On LaF₃(0001), one La atom takes 1 SCH₃ in exchange for the surface's halide", "sort": "ligand exchange", "process": "A model of a step in thermal atomic layer etching. Materials and reagents are varied systematically, so this pair needn't be a known or workable etch.", "surface": "LaF₃(0001). The reacting atom is one of the top La atoms, chosen for its low coordination. It starts with 9 F as neighbours, of which no F is terminal.", "notation": "Each energy is that of its equation's right side less the left, so it's negative where energy is released. What isn't in square brackets is a gas.", "series": [{"series": "On fluorides and fluorinated surfaces, a metal atom takes 1 SCH₃ in exchange for the surface's halide", "what_changes": "the surface", "here": "LaF₃(0001)"}, {"series": "On LaF₃(0001), one La atom takes 1 of an anionic ligand in exchange for the surface's halide", "what_changes": "the ligand", "here": "SCH₃"}, {"series": "On LaF₃(0001), one La atom takes one SCH₃ after another", "what_changes": "their number", "here": 1}], "method": {"slab": "The slab was cut from the crystal, at r²SCAN+rVV10's lattice, as a stoichiometric and nonpolar one whose ending the learned potential PET-MAD chose. Both its sides were relaxed in r²SCAN+rVV10 before its lowest atoms were held. For this record DFT relaxed all but the 24 held atoms of the slab's 108 (La₂₇F₈₁), in a periodic cell of 12.39 by 12.39 Å at 60° (1.33 nm²) that is 30 Å high.", "dft": "Plane-wave PAW DFT in our DFT code, with a cutoff of 570 eV (around which the plane waves fade out), the Γ point alone, Gaussian smearing of 0.02 eV and a dipole correction. Each gas is one molecule in a box, at the same cutoff. Structures were converged on r²SCAN+rVV10's own forces, to 0.03 eV/Å unless a doubt says otherwise, by our optimiser, in which a learned potential only chooses the next point. Each energy is then a single point with a search for lower electronic states, magnetic ones included. The values in HSE06-D3(BJ), rev-vdW-DF2, RPBE and ωB97M-V are such single points on r²SCAN+rVV10's structures, and not those methods' own minima or saddles. RPBE has no dispersion term, so can put a state that dispersion binds, as it does a large adsorbed molecule, far too high.", "search": "Each changed surface was searched with the potential PET-MAD-S 1.6, learned from r²SCAN without spin, with D3(BJ) added, in 144 to 480 relaxations from random starts, short hot dynamics, ligands placed anew and hops of anions. Only forms in which every ligand is whole and bonded to the reacting atom, and no other metal atom has moved by over 1.6 Å, were counted. Those counts include a deeper search, from new starts and with more moves of anions, for the surface without its La atom and 3 F. The vacancy was also searched without the limit on moves, which gained 0.1 eV at most. Molecules' shapes and spins were searched with the learned potential OrbMol-v2. DFT relaxed the lowest one or few of each, and its own lowest is given. A lower form may exist.", "crystal": "The bulk crystal is LaF₃ in the space group P-3c1, relaxed in r²SCAN+rVV10, with a 4×4×3 mesh of k-points."}, "known_errors": ["This sort missed our check against the temperatures at which chlorosilanes and TiCl₄ begin to etch fluoride powders, which tests only an order. Over 17 cases, the energy of an atom's whole removal from one flat face in r²SCAN+rVV10 put 28 of 38 like pairs (74%) in the measured order, where the mark was 75% and chance gives 50%. Those cases rest on seven slabs, and no other ligand or sort of surface was tested.", "A search with twice the effort and another seed led DFT to a form of one of the changed surfaces over 0.1 eV lower in 11 of 46 repeated cases (by up to 1.33 eV). Those repeats were made without any deeper search. On halides, slabs with 1.5 to 2.1 times the atoms changed 12 cases' energies by 0.076 eV on average (2.1% of their mean size), and by at most 0.22. VASP, on the same structures and where it found the same total moments, changed 26 cases' energies by 0.035 eV on average (1.3% of their mean size), and by at most 0.18. A finer k-mesh changed 24 cases' energies by 0.007 eV on average (0.2% of their mean size), and by at most 0.08.", "With two or more ligands on the atom, one search alone can miss a far lower form. ", "Molecules and crystals passed our check of the changes between like cases, against measured or tabulated enthalpies, which include the vibrations that these energies lack. r²SCAN+rVV10's mean errors, with their shares of the enthalpies' mean size, were 0.17 eV (5%) for 19 sublimations of halides, 0.10 eV (9%) for 13 gaseous dimers and adducts, 0.31 eV (33%) for 9 gas reactions that each exchange two to four F for Cl (half of it from InF₃ alone) and 0.33 eV (35%) for 4 reactions that form gaseous acetylacetonates. In the first two groups its values mostly lie above the enthalpies. On r²SCAN+rVV10's structures the four shares were 4, 8, 50 and 52% in HSE06-D3(BJ); 11, 10, 39 and 46% in rev-vdW-DF2; 43, 42, 41 and 53% in RPBE; 4, 5, 35 and 24% in ωB97M-V.", "Energies are electronic ones, extrapolated to no smearing, with no zero-point, thermal or entropy terms and no spin–orbit coupling. They hold for this slab and coverage, and the slab's size wasn't varied for this case.", "These are differences between minima. No barrier was calculated, nor any decomposition of the ligands, and each gas is the one written molecule, though some would condense or form larger ones."], "values": [{"quantity": "energy to take up the last ligand from its acid", "definition": "[the starting surface] + CH₃SH → [the surface with 1 SCH₃ on its La atom and 1 F fewer] + HF", "eV": {"r²SCAN+rVV10": 0.67, "HSE06-D3(BJ)": 0.42, "rev-vdW-DF2": 0.68, "RPBE": 0.99, "ωB97M-V": 0.64}, "agreement": "The 4 methods with dispersion agree on the sign, and span 0.26 eV, or 39% of r²SCAN+rVV10's value. RPBE, without dispersion, has the same sign as r²SCAN+rVV10."}, {"quantity": "energy for the atom to leave with its ligands", "definition": "[the surface with 1 SCH₃ on its La atom and 1 F fewer] → [the surface without its La atom and 3 F] + LaF₂(SCH₃)", "eV": {"r²SCAN+rVV10": 6.58, "HSE06-D3(BJ)": 6.32, "rev-vdW-DF2": 5.62, "RPBE": 3.07, "ωB97M-V": 6.84}, "agreement": "The 4 methods with dispersion agree on the sign, and span 1.22 eV, or 19% of r²SCAN+rVV10's value. RPBE, without dispersion, has the same sign as r²SCAN+rVV10."}, {"quantity": "energy for the atom to leave as its plain halide", "definition": "[the starting surface] → [the surface without its La atom and 3 F] + LaF₃", "eV": {"r²SCAN+rVV10": 6.3, "HSE06-D3(BJ)": 5.88, "rev-vdW-DF2": 5.32, "RPBE": 3.04, "ωB97M-V": 6.5}, "agreement": "The 4 methods with dispersion agree on the sign, and span 1.18 eV, or 19% of r²SCAN+rVV10's value. RPBE, without dispersion, has the same sign as r²SCAN+rVV10."}, {"quantity": "energy of the whole removal from this site", "definition": "[the starting surface] + CH₃SH → [the surface without its La atom and 3 F] + LaF₂(SCH₃) + HF", "eV": {"r²SCAN+rVV10": 7.25, "HSE06-D3(BJ)": 6.74, "rev-vdW-DF2": 6.31, "RPBE": 4.06, "ωB97M-V": 7.48}, "agreement": "The 4 methods with dispersion agree on the sign, and span 1.17 eV, or 16% of r²SCAN+rVV10's value. RPBE, without dispersion, has the same sign as r²SCAN+rVV10."}, {"quantity": "energy of the whole removal from the bulk crystal", "definition": "[one La atom's share of the bulk crystal] + CH₃SH → LaF₂(SCH₃) + HF", "eV": {"r²SCAN+rVV10": 5.52, "HSE06-D3(BJ)": 5.28, "rev-vdW-DF2": 4.92, "RPBE": 3.4, "ωB97M-V": 5.71}, "agreement": "The 4 methods with dispersion agree on the sign, and span 0.79 eV, or 14% of r²SCAN+rVV10's value. RPBE, without dispersion, has the same sign as r²SCAN+rVV10."}], "states": {"about": "All of these are r²SCAN+rVV10's, unless a key names another method. An atom's number is its place in the cell, and a bonded neighbour is any atom within about 1.3 times the sum of the covalent radii. A slab's gap and edges are those of the whole thin slab at its k-points, surface states and underside included, so they aren't the material's own. Where a molecule has no bound empty level, its LUMO is a state of its box. The dipole is the whole cell's, and is positive where its positive end is on top. Numbers differ from state to state. Positions are those of the reacting atom, its ligands and their bonded neighbours, or of the atoms around a vacancy, with the vacuum along +z.", "each": [{"state": "the starting surface", "formula": "La₂₇F₈₁", "bonded_neighbours_Å": {"La27": "9 F at 2.37 to 2.97"}, "bonds_that_tie_it_to_the_surface_Å": {"La27": [2.37, 2.41, 2.42, 2.43, 2.48, 2.49, 2.51, 2.59, 2.97]}, "bader_charges_e": {"La27": 2.39}, "gap_eV": {"r²SCAN+rVV10": 6.93, "HSE06-D3(BJ)": 9.03}, "band_edges_from_the_vacuum_eV": {"r²SCAN+rVV10": {"highest_filled": -8.97, "lowest_empty": -2.04}, "HSE06-D3(BJ)": {"highest_filled": -10.04, "lowest_empty": -1.01}}, "dipole_e_Å": 0.01, "positions_Å": "La27 4.07 2.27 14.47; F65 6.55 1.16 13.26; F75 4.26 2.13 12.07; F83 3.93 4.47 13.26; F84 1.91 1.52 13.26; F85 4.13 0.00 13.67; F86 2.06 3.58 15.10; F87 6.19 3.58 14.66; F98 5.65 0.96 15.67; F99 2.54 0.83 15.67"}, {"state": "the surface with 1 SCH₃ on its La atom and 1 F fewer", "formula": "La₂₇CH₃SF₈₀", "other_starts_relaxed_by_dft_lie_higher_by_eV": [0.0, 0.14, 0.14], "bonded_neighbours_Å": {"La27": "8 F at 2.43 to 2.89, S108 2.93"}, "bonds_that_tie_it_to_the_surface_Å": {"La27": [2.43, 2.43, 2.44, 2.44, 2.45, 2.51, 2.59, 2.89]}, "ligands'_bonds_to_metal_atoms_Å": ["SCH₃: S108–La7 3.06, S108–La19 3.14, S108–La27 2.93"], "rise_from_its_starting_place_Å": -0.01, "bader_charges_e": {"La27": 2.34, "S108": -0.7, "sum over the ligands": -0.64}, "gap_eV": {"r²SCAN+rVV10": 4.31, "HSE06-D3(BJ)": 5.64}, "band_edges_from_the_vacuum_eV": {"r²SCAN+rVV10": {"highest_filled": -6.2, "lowest_empty": -1.89}, "HSE06-D3(BJ)": {"highest_filled": -6.73, "lowest_empty": -1.09}}, "dipole_e_Å": 0.16, "positions_Å": "La7 6.14 -1.17 14.45; La19 8.33 2.32 14.53; La27 3.97 2.41 14.47; F75 4.27 2.11 12.07; F83 3.73 4.45 13.16; F84 1.86 1.48 13.27; F85 4.18 0.07 13.77; F86 1.94 3.60 15.10; F87 6.18 3.57 14.20; F97 4.26 5.08 15.55; F98 2.54 0.89 15.72; S108 5.96 1.27 16.29; C109 5.41 0.75 17.95; H110 4.50 0.17 17.84; H111 6.18 0.13 18.41; H112 5.23 1.62 18.56"}, {"state": "CH₃SH", "formula": "CH₄S", "bonded_neighbours_Å": {"H1": "S2 1.34"}, "bader_charges_e": {"H1": -0.06, "S2": 0.02}}, {"state": "HF", "formula": "HF", "bonded_neighbours_Å": {"H1": "F2 0.92"}, "bader_charges_e": {"H1": 0.72, "F2": -0.72}}, {"state": "the surface without its La atom and 3 F", "formula": "La₂₆F₇₈", "other_starts_relaxed_by_dft_lie_higher_by_eV": [0.05, 0.15], "bonded_neighbours_Å": {"F82": "La15 2.37, La26 2.47, La14 2.67", "F73": "La25 2.37, La26 2.58, La24 2.66", "F81": "La5 2.45, La24 2.46, La22 2.61", "F94": "La7 2.43, La19 2.55, La25 2.61", "F84": "La19 2.33, La22 2.37", "F83": "La7 2.31, La14 2.42", "F95": "La14 2.32, La15 2.37", "La15": "8 F at 2.37 to 2.96"}, "gap_eV": {"r²SCAN+rVV10": 6.39, "HSE06-D3(BJ)": 8.53}, "dipole_e_Å": 0.2, "positions_Å": "La15 0.14 2.26 14.46; F73 4.30 2.24 11.92; F81 4.04 4.77 13.41; F82 2.01 1.29 13.35; F83 4.10 -0.75 15.29; F84 -5.83 3.83 15.07; F94 6.53 1.07 13.49; F95 1.17 0.60 15.81"}, {"state": "LaF₂(SCH₃)", "formula": "LaCH₃SF₂", "other_starts_relaxed_by_dft_lie_higher_by_eV": [0.05], "bonded_neighbours_Å": {"La1": "F3 2.10, F2 2.10, S4 2.69"}, "bader_charges_e": {"La1": 2.12, "F2": -0.74, "F3": -0.74, "S4": -0.6}, "homo_lumo_gap_eV": {"r²SCAN+rVV10": 3.68, "HSE06-D3(BJ)": 3.98}, "positions_Å": "La1 7.85 9.98 7.78; F2 6.69 9.09 6.27; F3 8.70 11.84 7.30; S4 9.42 8.23 9.08; C5 8.19 6.91 8.75; H6 7.84 6.49 9.70; H7 7.30 7.26 8.20; H8 8.64 6.12 8.15"}, {"state": "LaF₃", "formula": "LaF₃", "bonded_neighbours_Å": {"La1": "F2 2.10, F3 2.10, F4 2.10"}, "bader_charges_e": {"La1": 2.24, "F4": -0.75}}]}, "run_times": ["r²SCAN+rVV10 relaxation in our DFT code, with the learned potential PET-MAD choosing the steps, 11 runs (104 to 112 atoms): 36 to 187 s each on 16 vCPUs (AMD EPYC, Intel Xeon).", "r²SCAN+rVV10 single point in our DFT code, with a search for lower electronic states, 11 runs (104 to 112 atoms): 54 to 529 s each on 16 vCPUs (AMD EPYC, AMD EPYC 9755, Intel Xeon).", "search for low forms with the learned potential PET-MAD and D3(BJ), 5 runs (104 to 112 atoms): 1,548 to 3,701 s each on 16 vCPUs (AMD EPYC, Intel Xeon).", "search for low forms with the learned potential PET-MAD and D3(BJ) (108 atoms): 1,878 s on 32 vCPUs (AMD EPYC).", "rev-vdW-DF2 single point in our DFT code, with a search for lower electronic states, 4 runs (104 to 112 atoms): 42 to 169 s each on 16 vCPUs (AMD EPYC, Intel Xeon).", "RPBE single point in our DFT code, with a search for lower electronic states, 4 runs (104 to 112 atoms): 34 to 172 s each on 16 vCPUs (AMD EPYC, Intel Xeon).", "HSE06-D3(BJ) single point in our DFT code, with a search for lower electronic states, 3 runs (104 to 112 atoms): 15 to 20 s each on one H100.", "ωB97M-V single point in our DFT code, with a search for lower electronic states, 3 runs (104 to 108 atoms): 33 to 36 s each on one H200.", "ωB97M-V single point in our DFT code, with a search for lower electronic states (112 atoms): 37 s on one H100.", "search for a molecule's low forms with the learned potential OrbMol-v2, 4 runs (2 to 8 atoms): 11 to 28 s each on 8 vCPUs (AMD EPYC).", "r²SCAN+rVV10 relaxation of a molecule in our DFT code, with the learned potential OrbMol-v2 choosing the steps, 5 runs (2 to 8 atoms): 12 to 155 s each on 16 vCPUs (AMD EPYC, Intel Xeon).", "r²SCAN+rVV10 single point of a molecule in our DFT code, with a search for lower electronic states, 5 runs (2 to 8 atoms): 30 to 78 s each on 8 vCPUs (AMD EPYC).", "rev-vdW-DF2 single point of a molecule in our DFT code, with a search for lower electronic states, 4 runs (2 to 8 atoms): 18 to 181 s each on 8 vCPUs (AMD EPYC, Intel Xeon).", "RPBE single point of a molecule in our DFT code, with a search for lower electronic states, 4 runs (2 to 8 atoms): 9 to 39 s each on 8 vCPUs (AMD EPYC).", "HSE06-D3(BJ) single point of a molecule in our DFT code, with a search for lower electronic states, 3 runs (2 to 6 atoms): 19 to 27 s each on 8 vCPUs (AMD EPYC).", "ωB97M-V single point of a molecule in our DFT code, with a search for lower electronic states, 3 runs (2 to 6 atoms): 66 to 85 s each on 8 vCPUs (AMD EPYC).", "HSE06-D3(BJ) single point of a molecule in our DFT code, with a search for lower electronic states (8 atoms): 13 s on one H100.", "ωB97M-V single point of a molecule in our DFT code, with a search for lower electronic states (8 atoms): 21 s on one H100.", "HSE06-D3(BJ) single point in our DFT code, with a search for lower electronic states (104 atoms): 16 s on one H200.", "r²SCAN+rVV10 single point of the bulk crystal in our DFT code, with a search for lower electronic states (24 atoms): 11 s on 16 vCPUs (AMD EPYC).", "rev-vdW-DF2 single point of the bulk crystal in our DFT code, with a search for lower electronic states (24 atoms): 9 s on 16 vCPUs (AMD EPYC).", "RPBE single point of the bulk crystal in our DFT code, with a search for lower electronic states (24 atoms): 9 s on 16 vCPUs (AMD EPYC).", "HSE06-D3(BJ) single point of the bulk crystal in our DFT code, with a search for lower electronic states (24 atoms): 364 s on 16 vCPUs (AMD EPYC).", "ωB97M-V single point of the bulk crystal in our DFT code, with a search for lower electronic states (24 atoms): 36 s on one H200."]}